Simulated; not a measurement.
{"material": "amorphous SiO₂/largely crystalline HfO₂ with an oxide layer of 75% Dy and 25% Nb", "family": "dipole layers between amorphous silica and largely crystalline hafnia", "design": {"dopant": "Dy", "codopant": "Nb", "share": 25}, "added_cations_1e14_per_cm2": {"Dy": 5.44, "Nb": 1.81}, "method": "Learned potentials made this structure. NEP89 quenched the two films, and PET-MAD relaxed them, and then, with every mass set to 25 u, melted the middle of the stack at 5000 K, held it at 3200 K for 4.5 ps, cooled it to 1400 K in 9 ps and then to 100 K, and relaxed it. r²SCAN in our DFT code at 500 eV (PAW, Γ point, dipole correction) then relaxed it for up to 12 steps, towards 0.12 eV/Å. Atoms tagged 0 stayed where the potentials put them, and those tagged 2 moved as one body. The undoped stacks' and crystalline oxides' values were calculated beforehand in our DFT code, with the same PAW files. A threshold shift is the vacuum step of a blank, which is the same stack with a layer of HfO₂, less this stack's. The learned potential is poor for open 4f shells, so it melted Y in place of Dy, and only the DFT relaxation tells the two apart. There Dy is trivalent, with its 4f electrons held in the core, so their levels are left out of the gap.", "check_against_measurements": "This method missed its check: for six elements, differences between mean shifts were 0.32 V off, where 0.25 was allowed and predicting no change gives 0.44. That supports a large change's direction, and not its size. The other quantities are unchecked. Measured with Dy alone, in other stacks: about −0.25 V from a 1 nm cap, of which an unknown share reached the interface (Van Elshocht et al., Journal of Vacuum Science and Technology B 27, 209, 2009). No measured shift was compared for Nb.", "limits": "There is no silicon channel, gate metal or fixed charge, and the layer was put at the interface by hand. The potentials have no explicit long-range electrostatics. PET-MAD's energies favour large dipoles more than r²SCAN's do, so it probably exaggerates differences between layers. The slab's free faces can set its gap. The melt's height is fixed by an assumed volume for each oxide, which the added thickness mostly repeats.", "note": "This is one small glass. Its step scatters from glass to glass by 0.6 to 1.2 V, depending on the layer, so only the mean of many is a prediction. A state's shares are as our DFT code divides it among the atoms, and another division would give other shares.", "caution": "Some of these results are doubtful; see the notes after them.", "zero_of_the_shifts": "The blank only adds HfO₂ to HfO₂, which should shift nothing, yet its vacuum step lies 0.26 ± 0.05 V from that of the stack with no layer, for an unknown cause. So the zero of these shifts is unsure by about that much, and those from the blank were mostly more negative than the measured ones.", "threshold_shift_of_all_cells_V": {"mean": -0.32, "standard_error": 0.066, "cells": 128, "mean_from_the_stack_with_no_layer": -0.056}, "r2SCAN": {"vacuum_step_hafnia_less_silica_eV": -1.129, "slab_gap_eV": 3.838, "highest_filled_state_shares": {"O": 0.96, "Si": 0.01, "Hf": 0.01, "Dy": 0.02, "Nb": 0.0}, "lowest_empty_state_shares": {"O": 0.32, "Si": 0.01, "Hf": 0.07, "Dy": 0.01, "Nb": 0.58}, "threshold_shift_V": -0.693, "largest_force_left_eV_per_angstrom": 0.508, "dopants": {"Dy": {"effective_coordination_number": 5.56, "oxygen_bond_angstrom": 2.281, "share_of_its_oxygens_on_Si": 0.29, "share_of_its_oxygens_on_Hf": 0.67}, "Nb": {"effective_coordination_number": 4.78, "oxygen_bond_angstrom": 1.921, "share_of_its_oxygens_on_Si": 0.4, "share_of_its_oxygens_on_Hf": 0.4}}, "Si_O_Si_bridges": 42, "oxygens_on_one_Si": 12, "O_O_bonds": 0}, "structure_from_the_learned_potentials": {"cell_angstrom": [10.5, 10.5, 29.0], "elements": "O O Si O O O O O O Si Si Si Si O O Si O Si O O O Si Si O O Si O O Si O O O O Si O Si Si O O Si O O O O O O O O Si O O O Si O O O O Si Si Si Si O Si Si O O O O O Si O O Hf O O Hf O Hf Hf O O O Hf Hf O O Hf O Hf O Hf O O O Hf O Hf O O O O O Hf O O O O O O O O O O O O O O O O Hf O O Hf Hf O O O Hf O O Hf Hf O O O Hf O O Hf Hf O Hf Hf Hf O O O O O O Dy O Dy Dy O O Nb Nb Dy Dy O O O Dy O O", "tags": "1100100101001000111011101110101010011110011010010110010101100001001110102121212121212111222222121111122122221112111121111112112222112222122121221111111111111111111111", "positions_angstrom": [[9.338, 5.042, 10.914], [4.46, 8.304, 9.797], [0.344, 5.976, 6.084], [9.718, 9.804, 5.273], [4.133, 2.138, 10.095], [4.152, 6.838, 7.771], [7.251, 0.693, 5.157], [8.194, 2.899, 12.195], [0.529, 8.757, 7.392], [8.276, 9.244, 10.441], [0.458, 9.596, 8.764], [3.5, 6.407, 6.344], [5.369, 5.289, 11.614], [6.832, 5.11, 6.634], [0.654, 3.058, 7.816], [5.507, 4.121, 6.503], [7.109, 10.081, 9.63], [1.09, 8.305, 13.936], [7.764, 5.658, 8.944], [6.113, 8.684, 7.777], [1.679, 2.607, 10.068], [5.087, 3.335, 9.575], [8.132, 6.047, 10.454], [4.323, 5.068, 5.887], [0.007, 8.362, 15.229], [1.96, 9.625, 11.506], [5.628, 3.971, 12.617], [5.189, 3.599, 8.011], [0.5, 2.125, 9.108], [5.562, 2.706, 5.631], [6.896, 5.704, 11.403], [8.28, 10.356, 7.36], [8.299, 9.91, 11.902], [6.818, 10.139, 8.044], [4.544, 0.043, 5.241], [2.831, 2.152, 11.085], [8.176, 4.55, 16.117], [8.064, 0.407, 14.248], [9.594, 9.457, 9.566], [5.759, 1.071, 5.794], [3.595, 9.379, 7.391], [4.553, 6.609, 12.026], [6.521, 2.958, 10.279], [9.48, 6.137, 7.014], [3.003, 3.098, 12.376], [8.721, 3.647, 7.365], [3.735, 7.748, 5.382], [1.562, 9.265, 9.954], [0.486, 8.895, 5.757], [9.689, 2.483, 10.036], [8.31, 7.622, 10.567], [1.92, 6.02, 6.562], [4.563, 8.34, 8.195], [5.966, 1.458, 12.505], [1.916, 9.595, 5.313], [4.628, 4.728, 10.288], [0.292, 7.362, 5.188], [4.599, 8.153, 11.41], [6.605, 2.826, 11.898], [8.717, 0.44, 5.889], [3.476, 9.358, 5.763], [0.119, 4.393, 5.606], [10.071, 3.192, 6.6], [9.498, 3.467, 11.337], [9.642, 1.796, 5.887], [0.574, 0.648, 8.388], [3.236, 8.772, 11.985], [2.438, 0.673, 11.608], [6.629, 4.092, 16.377], [8.234, 5.179, 7.502], [1.286, 6.881, 13.276], [5.866, 0.78, 7.39], [6.704, 5.852, 22.316], [6.188, 3.154, 19.04], [4.955, 6.965, 22.025], [4.83, 9.882, 16.048], [6.703, 4.479, 23.788], [8.472, 1.125, 19.401], [1.457, 3.188, 23.416], [4.875, 0.491, 18.052], [3.206, 4.479, 23.787], [4.767, 5.82, 18.173], [8.456, 8.438, 23.412], [2.958, 1.598, 18.384], [1.458, 9.693, 21.829], [8.462, 6.851, 18.552], [5.966, 2.405, 17.171], [0.012, 0.429, 15.821], [3.204, 5.852, 22.314], [3.205, 9.729, 23.788], [10.205, 0.605, 22.312], [10.205, 4.481, 23.789], [3.205, 2.038, 23.843], [6.705, 7.288, 23.841], [3.137, 7.059, 18.323], [1.457, 4.443, 21.832], [1.579, 4.362, 19.658], [7.765, 1.441, 17.481], [2.338, 8.98, 14.816], [10.245, 0.434, 20.256], [1.437, 0.215, 18.164], [8.453, 4.443, 21.833], [8.456, 3.188, 23.416], [2.974, 0.415, 16.253], [10.205, 2.04, 23.84], [3.204, 7.288, 23.839], [4.955, 1.717, 22.026], [10.205, 7.291, 23.84], [9.16, 2.901, 19.633], [10.4, 8.136, 20.092], [9.053, 4.543, 17.522], [8.454, 9.693, 21.828], [3.209, 8.505, 19.68], [10.309, 5.379, 20.148], [8.117, 6.181, 15.878], [3.184, 0.482, 20.16], [8.455, 6.968, 22.024], [3.09, 5.731, 20.152], [6.731, 5.527, 20.219], [8.464, 8.368, 19.838], [5.478, 1.328, 15.504], [6.336, 8.332, 19.364], [2.019, 4.017, 16.389], [6.705, 0.602, 22.316], [3.328, 3.183, 19.733], [6.718, 0.447, 20.218], [10.204, 9.731, 23.782], [1.456, 8.438, 23.412], [4.955, 9.69, 21.831], [1.457, 1.72, 22.025], [8.533, 4.727, 19.509], [1.269, 9.491, 19.767], [4.956, 4.441, 21.83], [6.706, 2.038, 23.842], [6.706, 9.729, 23.787], [4.956, 8.436, 23.414], [0.719, 5.226, 15.492], [8.455, 1.719, 22.024], [3.205, 0.602, 22.316], [4.955, 4.511, 19.721], [1.455, 6.968, 22.024], [5.0, 9.767, 19.705], [10.204, 5.853, 22.316], [4.956, 3.187, 23.414], [0.134, 3.35, 12.47], [5.443, 9.56, 14.173], [5.961, 8.889, 11.812], [3.331, 4.533, 14.883], [1.401, 2.981, 18.111], [1.547, 2.678, 14.914], [9.984, 2.037, 14.232], [1.732, 5.561, 17.934], [10.223, 6.595, 16.823], [8.41, 10.218, 16.319], [4.245, 8.185, 17.072], [1.342, 8.233, 17.619], [1.401, 9.794, 16.351], [6.734, 10.281, 13.045], [3.904, 2.542, 14.385], [1.616, 4.806, 13.445], [8.858, 3.539, 15.072], [6.649, 9.05, 16.486], [0.831, 9.385, 12.676], [6.461, 7.084, 17.395], [3.868, 2.913, 16.997], [8.799, 9.726, 18.462]]}, "structure_after_r2SCAN": {"cell_angstrom": [10.5, 10.5, 29.0], "elements": "O O Si O O O O O O Si Si Si Si O O Si O Si O O O Si Si O O Si O O Si O O O O Si O Si Si O O Si O O O O O O O O Si O O O Si O O O O Si Si Si Si O Si Si O O O O O Si O O Hf O O Hf O Hf Hf O O O Hf Hf O O Hf O Hf O Hf O O O Hf O Hf O O O O O Hf O O O O O O O O O O O O O O O O Hf O O Hf Hf O O O Hf O O Hf Hf O O O Hf O O Hf Hf O Hf Hf Hf O O O O O O Dy O Dy Dy O O Nb Nb Dy Dy O O O Dy O O", "tags": "1100100101001000111011101110101010011110011010010110010101100001001110102121212121212111222222121111122122221112111121111112112222112222122121221111111111111111111111", "positions_angstrom": [[9.354, 5.018, 10.863], [4.428, 8.313, 9.789], [0.344, 5.976, 6.084], [9.718, 9.804, 5.273], [4.121, 2.106, 10.04], [4.152, 6.838, 7.771], [7.251, 0.693, 5.157], [8.194, 2.902, 12.178], [0.529, 8.757, 7.392], [8.28, 9.209, 10.401], [0.458, 9.596, 8.764], [3.5, 6.407, 6.344], [5.386, 5.284, 11.617], [6.832, 5.11, 6.634], [0.654, 3.058, 7.816], [5.507, 4.121, 6.503], [7.122, 10.086, 9.624], [0.774, 8.146, 13.802], [7.751, 5.66, 8.933], [6.113, 8.684, 7.777], [1.672, 2.576, 10.068], [5.078, 3.326, 9.573], [8.142, 6.026, 10.442], [4.323, 5.068, 5.887], [-0.384, 8.316, 15.01], [1.94, 9.585, 11.515], [5.64, 3.973, 12.61], [5.189, 3.599, 8.011], [0.493, 2.118, 9.103], [5.562, 2.706, 5.631], [6.917, 5.68, 11.396], [8.28, 10.356, 7.36], [8.367, 9.868, 11.863], [6.818, 10.139, 8.044], [4.544, 0.043, 5.241], [2.839, 2.101, 11.058], [8.458, 4.596, 16.171], [8.219, 0.436, 14.171], [9.579, 9.422, 9.515], [5.759, 1.071, 5.794], [3.595, 9.379, 7.391], [4.606, 6.631, 12.014], [6.506, 2.944, 10.277], [9.48, 6.137, 7.014], [3.028, 3.032, 12.344], [8.721, 3.647, 7.365], [3.735, 7.748, 5.382], [1.545, 9.245, 9.956], [0.486, 8.895, 5.757], [9.677, 2.456, 10.021], [8.312, 7.601, 10.557], [1.92, 6.02, 6.562], [4.563, 8.34, 8.195], [5.976, 1.443, 12.482], [1.916, 9.595, 5.313], [4.623, 4.715, 10.298], [0.292, 7.362, 5.188], [4.599, 8.175, 11.4], [6.599, 2.83, 11.899], [8.717, 0.44, 5.889], [3.476, 9.358, 5.763], [0.119, 4.393, 5.606], [10.071, 3.192, 6.6], [9.495, 3.455, 11.313], [9.642, 1.796, 5.887], [0.574, 0.648, 8.388], [3.211, 8.726, 11.999], [2.451, 0.626, 11.602], [6.996, 4.23, 16.877], [8.234, 5.179, 7.502], [0.894, 6.782, 13.027], [5.866, 0.78, 7.39], [6.964, 5.9, 22.134], [5.581, 2.771, 18.834], [5.216, 7.013, 21.843], [5.162, 9.872, 15.973], [6.963, 4.527, 23.606], [8.705, 1.074, 19.133], [1.717, 3.236, 23.234], [5.066, 0.41, 17.814], [3.466, 4.527, 23.605], [4.889, 5.834, 17.974], [8.716, 8.486, 23.23], [3.37, 1.851, 18.437], [1.718, 9.741, 21.648], [8.709, 6.874, 18.451], [6.227, 2.331, 16.982], [0.294, 0.364, 15.634], [3.464, 5.9, 22.132], [3.465, 9.777, 23.606], [10.465, 0.653, 22.13], [10.465, 4.529, 23.607], [3.466, 2.086, 23.661], [6.966, 7.336, 23.659], [3.315, 7.133, 18.129], [1.717, 4.491, 21.651], [1.778, 4.495, 19.506], [7.929, 1.314, 17.258], [2.07, 8.44, 14.786], [10.546, 0.556, 19.999], [2.094, 0.289, 17.844], [8.714, 4.491, 21.652], [8.716, 3.236, 23.234], [3.267, 0.206, 15.38], [10.466, 2.088, 23.658], [3.464, 7.336, 23.657], [5.216, 1.764, 21.844], [10.466, 7.339, 23.658], [8.985, 2.952, 19.334], [10.684, 8.256, 19.954], [9.586, 4.653, 17.397], [8.714, 9.741, 21.646], [3.461, 8.575, 19.488], [10.542, 5.457, 20.033], [8.307, 6.188, 15.837], [3.49, 0.527, 20.048], [8.715, 7.015, 21.843], [3.33, 5.842, 19.97], [6.927, 5.414, 19.94], [8.752, 8.435, 19.692], [5.684, 1.339, 15.314], [6.582, 8.3, 19.28], [2.105, 4.027, 16.25], [6.965, 0.65, 22.134], [3.397, 3.32, 19.853], [7.008, 0.431, 20.011], [10.465, 9.779, 23.6], [1.716, 8.486, 23.23], [5.215, 9.738, 21.649], [1.717, 1.768, 21.844], [8.799, 4.851, 19.335], [1.552, 9.624, 19.518], [5.216, 4.489, 21.649], [6.966, 2.086, 23.66], [6.966, 9.777, 23.605], [5.216, 8.484, 23.233], [0.863, 5.294, 15.324], [8.715, 1.767, 21.843], [3.465, 0.65, 22.135], [5.088, 4.555, 19.546], [1.715, 7.016, 21.842], [5.251, 9.756, 19.533], [10.464, 5.901, 22.135], [5.216, 3.235, 23.232], [0.148, 3.326, 12.425], [5.848, 9.34, 14.168], [5.928, 8.998, 11.742], [3.371, 4.446, 14.738], [1.648, 3.03, 18.096], [1.511, 2.672, 14.875], [10.003, 2.04, 14.174], [1.912, 5.642, 17.752], [10.456, 6.678, 16.688], [8.738, 9.903, 16.033], [4.365, 8.213, 16.829], [1.512, 8.361, 17.5], [1.756, 9.837, 16.091], [6.848, 10.301, 12.976], [3.803, 2.313, 14.374], [1.659, 4.806, 13.314], [8.836, 3.506, 15.062], [6.903, 8.965, 16.505], [0.788, 9.374, 12.662], [6.693, 6.972, 17.31], [3.941, 2.819, 16.706], [9.133, 9.688, 18.234]]}, "notes_on_the_results": {"known_limit": "Where our DFT code holds a lanthanide's 4f shell in the core, it uses pslibrary's PAW files with an added f projector. That projector was set by agreement with VASP, so a repeat in VASP isn't wholly independent. "}, "run_times": ["melt and quench of 2 cells with the learned potential PET-MAD, 64 runs (166 atoms): 2,020 to 5,031 s each on 4 vCPUs (AMD EPYC, Intel Xeon).", "r²SCAN relaxation in our DFT code, 128 runs (166 atoms): 117 to 952 s each on 16 vCPUs (AMD EPYC, Intel Xeon).", "HSE06 single point in our DFT code, 4 runs (166 atoms): 514 to 1,185 s each on 16 vCPUs (AMD EPYC, Intel Xeon)."]}